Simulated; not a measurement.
{"formula": "Sc2ZrPd5", "space_group": "Pbam", "property": "plasma frequency and Fermi velocity", "method": {"name": "r²SCAN", "program": "The DFT code and BoltzTraP2 26.3.1", "known_error": "In our tests on 28 metals, its plasma frequencies missed the measured ones by 13% in the median and were mostly too high, most of all in the magnets Fe and FeSn, at 1.7 and 2.6 times the measured."}, "notes": ["BoltzTraP2 interpolated the bands from 895 irreducible k-points. The sums over the Fermi surface are at 300 K, without spin–orbit coupling. The plasma frequency is Drude's, unscreened. All electrons are taken to have one mean free path λ, which isn't calculated. Correlations that make electrons heavier are left out."], "values": {"plasma_frequency_eV": 3.57, "rms_fermi_velocity_1e5_m_per_s": 3.97, "resistivity_times_mean_free_path_1e-16_ohm_m2": 17.0, "lowest_plasma_frequency_eV": 3.33, "highest_plasma_frequency_eV": 3.98, "resistivity_times_mean_free_path_along_best_axis_1e-16_ohm_m2": 13.8, "resistivity_times_mean_free_path_along_worst_axis_1e-16_ohm_m2": 20.2}, "structure": {"cell": {"a": 5.622, "b": 10.374, "c": 4.706}, "sites": [["Sc", "4g", 0.142, 0.3527, 0], ["Zr", "2b", 0, 0, 0.5], ["Pd", "2d", 0, 0.5, 0.5], ["Pd", "4g", 0.1708, 0.0971, 0], ["Pd", "4h", 0.1854, 0.7498, 0.5]], "relaxed_in": "r²SCAN", "starting_structure": "a calculated one from the Alexandria database"}, "ground_state": {"method": "r²SCAN", "program": "dft", "energy_above_hull_meV_per_atom": 48, "magnetic_order": "none"}, "notes_on_the_results": {"notes": ["The plasma frequency is 3.98 eV along a, 3.35 along c and 3.33 along b, with a root mean square of 3.57. On their own k-mesh, these sums have 0.53 states per eV and atom at the Fermi level.", "The resistivity times λ is 13.8 × 10⁻¹⁶ Ω m² along a, 18.5 along c and 20.2 along b, with a harmonic mean of 17.0."]}, "run_times": {"this_property": ["r²SCAN single point with band energies, 8 runs (16 atoms, 168 k-points): from 20 s (bands at 56 k-points) to 67 s (bands at 320 k-points) on 16 vCPUs (Intel Xeon), summing to 6.4 min.", "BoltzTraP2, band interpolation and Boltzmann transport, 4 runs (16 atoms, 8 bands): from 3 s (56 irreducible k-points) to 7 s (895 irreducible k-points) on 4 vCPUs (AMD EPYC), summing to 18 s.", "Together these used 1.7 vCPU-hours."]}}